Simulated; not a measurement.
{"formula": "Ti2TaPtN", "space_group": "P4/mmm", "property": "plasma frequency and Fermi velocity", "method": {"name": "r²SCAN", "program": "The DFT code and BoltzTraP2 26.3.1", "known_error": "In our tests on 28 metals, its plasma frequencies missed the measured ones by 13% in the median and were mostly too high, most of all in the magnets Fe and FeSn, at 1.7 and 2.6 times the measured."}, "notes": ["BoltzTraP2 interpolated the bands from 270 irreducible k-points. The sums over the Fermi surface are at 300 K, without spin–orbit coupling. The plasma frequency is Drude's, unscreened. All electrons are taken to have one mean free path λ, which isn't calculated. Correlations that make electrons heavier are left out.", "These are the figures of the magnetic order that is given, and can change much with that order."], "caution": "The crystal's structure or ground state is in some doubt; see the notes after the results.", "structure": {"cell": {"a": 4.081, "c": 4.201}, "sites": [["Ti", "2e", 0, 0.5, 0.5], ["Ta", "1a", 0, 0, 0], ["Pt", "1c", 0.5, 0.5, 0], ["N", "1b", 0, 0, 0.5]], "relaxed_in": "r²SCAN", "starting_structure": "a calculated one from the Alexandria database"}, "values": {"plasma_frequency_eV": 3.64, "rms_fermi_velocity_1e5_m_per_s": 3.62, "resistivity_times_mean_free_path_1e-16_ohm_m2": 15.3, "lowest_plasma_frequency_eV": 3.54, "highest_plasma_frequency_eV": 3.85, "resistivity_times_mean_free_path_along_best_axis_1e-16_ohm_m2": 13.3, "resistivity_times_mean_free_path_along_worst_axis_1e-16_ohm_m2": 16.5, "spin_polarisation_of_current_percent": -13}, "ground_state": {"method": "r²SCAN", "program": "dft", "energy_above_hull_meV_per_atom": 85, "magnetic_order": "ferromagnetic"}, "notes_on_the_results": {"notes": ["The plasma frequency is 3.54 eV in the ab plane and 3.85 along c, with a root mean square of 3.64.", "The resistivity times λ is 16.5 × 10⁻¹⁶ Ω m² in the ab plane and 13.3 along c, with a harmonic mean of 15.3.", "The mean plasma frequency is 2.40 eV for the majority spin and 2.74 eV for the minority spin, which add in squares. In these sums the two spins have 0.37 and 0.17 states per eV and atom, with root-mean-square velocities of 2.87 and 4.90 × 10⁵ m/s. With one relaxation time, the current's spin polarisation is 13%, in favour of the minority spin.", "The remaining notes are on the crystal's structure and ground state.", "DFT often gives a metal weak moments that the real one lacks, so this one's may not be real."]}, "run_times": {"this_property": ["r²SCAN single point with band energies (5 atoms, 1,152 k-points, bands at 112 k-points, spin-polarised): 21 s on 4 vCPUs (AMD EPYC).", "r²SCAN single point with band energies, 2 runs (5 atoms, 1,152 k-points, spin-polarised): 10 s (bands at 270 k-points) and 10 s (bands at 320 k-points) on 16 vCPUs (AMD EPYC).", "BoltzTraP2, band interpolation and Boltzmann transport, 2 runs (5 atoms, 13 bands): 10 s (270 irreducible k-points) and 11 s (112 irreducible k-points) on 4 vCPUs (Intel Xeon).", "Together these used 8.1 vCPU-minutes."]}}